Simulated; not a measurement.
{"formula": "CaGeP2", "space_group": "I-42d", "property": "band gap", "method": {"name": "HSE06, without phonons or spin–orbit coupling, but for the values that name the coupling", "program": "dft", "known_error": "In our tests on 150 semiconductors to which it gave 1 to 4 eV, HSE06 missed the measured gap by 0.3 eV on average, and was up to about 1 eV too narrow in ionic ones."}, "notes": ["HSE06's band edges were sought on its k-mesh, at points where the ground state's bands lie at or near their edges, and where its own levels pointed to a narrower gap. So a place that symmetry doesn't fix is usually taken from those bands, and is only rough.", "Coordinates of k are in the reciprocal axes of the conventional cell."], "structure": {"cell": {"a": 6.675, "c": 8.28}, "sites": [["Ca", "4a", 0, 0, 0], ["Ge", "4b", 0, 0, 0.5], ["P", "8d", 0.318, 0.25, 0.125]], "relaxed_in": "r²SCAN", "starting_structure": "a calculated one from the Alexandria database"}, "values": {"band_gap_eV": 1.51, "gap_type": "indirect", "valence_top_at": "Γ", "conduction_bottom_at": "near k = (0.67, 0, 0)", "least_direct_gap_eV": 2.33, "least_direct_gap_at": "Γ", "band_gap_with_spin_orbit_eV": 1.51}, "ground_state": {"method": "r²SCAN", "program": "dft", "energy_above_hull_meV_per_atom": 88, "band_gap_eV": 1.1, "magnetic_order": "none"}, "notes_on_the_results": {"notes": ["Spin–orbit coupling doesn't change the gap in r²SCAN on this structure, and so is taken not to change HSE06's."]}, "run_times": {"this_property": ["HSE06 single point with band energies (8 atoms, 5×5×5 k-mesh, bands at 5 k-points): 19 s on 16 vCPUs (AMD EPYC).", "r²SCAN+SOC single point with band energies (8 atoms, 75 k-points, with a search for the band edges over many further k-points): 14 s on 16 vCPUs (AMD EPYC).", "Together these used 8.8 vCPU-minutes.", "Of these, the runs added for a study of the band edges with spin–orbit coupling (methods run: r²SCAN+SOC) used 3.7 vCPU-minutes.", "A calculation may also rest on runs that weren't added for it."]}}